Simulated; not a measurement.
{"formula": "SrNiF4", "space_group": "Cmcm", "property": "electric field gradients and quadrupole couplings", "method": {"name": "r²SCAN+U (U = 2.4 eV on Ni)", "program": "our DFT code", "known_error": "In our tests on 74 crystals, none a known magnet or with a U, 83 quadrupole couplings lay typically 10% from the measured ones, but small ones can be far off, and in four salts with nearly degenerate d orbitals Fe's Mössbauer splittings were mostly 1.6 to 3 times too large."}, "notes": ["The gradients are for atoms at rest. Vzz is the tensor's principal value of largest size. A coupling is the size of eQVzz/h, for the isotope's tabulated quadrupole moment Q (Stone, IAEA, INDC(NDS)-0833, 2021). A site's number counts its element's sites in the structure's order.", "The gradient at Ni is less sure than the known error says. In our repeats of gradients over 0.3 × 10²¹ V/m² that passed our other checks, our DFT code's and VASP's sizes differed by over a quarter at 17 of 48 sites of Ni and 12 of 44 of Ir, against 4% of all others.", "The gradients are those of the magnetic state, whose order, uneven filling of the orbitals or slight distortion can give a site a gradient or an asymmetry that the structure's symmetry forbids. Where it makes a site's atoms differ, the largest is given. An NQR line leaves out the hyperfine field of that order, which would split it.", "The remaining notes are on the crystal's structure and ground state.", "In our tests on five chlorides and bromides, the gap in r²SCAN with a U was up to 1.5 eV too narrow. We have tested no fluoride, whose gap may be several eV too narrow.", "r²SCAN+U can choose the wrong magnetic order, or give one to a crystal that really has none."], "structure": {"cell": {"a": 4.079, "b": 14.612, "c": 5.508}, "sites": [["Sr", "4c", 0, 0.3381, 0.25], ["Ni", "4c", 0, 0.094, 0.25], ["F", "4a", 0, 0, 0], ["F", "4c", 0, 0.6021, 0.25], ["F", "8f", 0, 0.19, 0.5039]], "relaxed_in": "r²SCAN+U (U = 2.4 eV on Ni)", "starting_structure": "a calculated one from the Alexandria database"}, "values": {"sites": {"Sr": {"Vzz_1e21_V_per_m2": 8.08, "asymmetry": 0.59, "isotope": "87Sr", "quadrupole_coupling_size_MHz": 59.6, "highest_NQR_line_MHz": 9.64}, "Ni": {"Vzz_1e21_V_per_m2": 3.15, "asymmetry": 0.09, "Vzz_axis": "along a (towards a neighbouring F)", "isotope": "61Ni", "quadrupole_coupling_size_MHz": 12.4, "highest_NQR_line_MHz": 6.19}, "F1": {"Vzz_1e21_V_per_m2": 10.5, "asymmetry": 0.04}, "F2": {"Vzz_1e21_V_per_m2": 8.98, "asymmetry": 0.39}, "F3": {"Vzz_1e21_V_per_m2": 4.15, "asymmetry": 0.32}}}, "ground_state": {"method": "r²SCAN+U", "program": "our DFT code", "energy_above_hull_meV_per_atom": 54, "magnetic_order": "antiferromagnetic"}, "notes_on_the_results": {"notes": ["By Löwdin's projections, Ni's d orbitals hold 8.20 electrons, and dxy + dx²−y² − (dxz + dyz)/2 − dz² is +0.01, with z along the axis of Vzz. These counts move charge from anions to cations, so they compare only between sites with like neighbours, and to about 0.03 electron. A positive imbalance makes Vzz more positive, but uneven p orbitals, which aren't counted, often outweigh it.", "The remaining notes are on the crystal's structure and ground state.", "Another structure of this formula, one from the Materials Project in space group Cmc2_1, lies 40 meV per atom below the crystal."]}, "run_times": {"this_property": ["Our DFT code, r²SCAN+U single point with electric field gradients (24 atoms, 120 k-points, spin-polarised): 27 s on 16 vCPUs (AMD EPYC).", "Our DFT code, r²SCAN+U single point (24 atoms, 120 k-points, spin-polarised): 34 s on 16 vCPUs (AMD EPYC).", "Together these used 16 vCPU-minutes."]}}